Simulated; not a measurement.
{"material": "amorphous SiO₂/largely crystalline HfO₂ with an oxide layer of 50% Ho and 50% W", "family": "dipole layers between amorphous silica and largely crystalline hafnia", "design": {"dopant": "W", "codopant": "Ho", "share": 50}, "added_cations_1e14_per_cm2": {"Ho": 3.63, "W": 3.63}, "method": "Learned potentials made this structure. NEP89 quenched the two films, and PET-MAD relaxed them, and then, with every mass set to 25 u, melted the middle of the stack at 5000 K, held it at 3200 K for 4.5 ps, cooled it to 1400 K in 9 ps and then to 100 K, and relaxed it. r²SCAN in our DFT code at 500 eV (PAW, Γ point, dipole correction) then relaxed it for up to 12 steps, towards 0.12 eV/Å. Atoms tagged 0 stayed where the potentials put them, and those tagged 2 moved as one body. The undoped stacks' and crystalline oxides' values were calculated beforehand in our DFT code, with the same PAW files. A threshold shift is the vacuum step of a blank, which is the same stack with a layer of HfO₂, less this stack's. The learned potential is poor for open 4f shells, so it melted Y in place of Ho, and only the DFT relaxation tells the two apart. There Ho is trivalent, with its 4f electrons held in the core, so their levels are left out of the gap.", "check_against_measurements": "This method missed its check: for six elements, differences between mean shifts were 0.32 V off, where 0.25 was allowed and predicting no change gives 0.44. That supports a large change's direction, and not its size. The other quantities are unchecked. No measured shift was compared for Ho. No measured shift was compared for W.", "limits": "There is no silicon channel, gate metal or fixed charge, and the layer was put at the interface by hand. The potentials have no explicit long-range electrostatics. PET-MAD's energies favour large dipoles more than r²SCAN's do, so it probably exaggerates differences between layers. The slab's free faces can set its gap. The melt's height is fixed by an assumed volume for each oxide, which the added thickness mostly repeats.", "note": "This is one small glass. Its step scatters from glass to glass by 0.6 to 1.2 V, depending on the layer, so only the mean of many is a prediction. A state's shares are as our DFT code divides it among the atoms, and another division would give other shares.", "caution": "Some of these results are doubtful; see the notes after them.", "zero_of_the_shifts": "The blank only adds HfO₂ to HfO₂, which should shift nothing, yet its vacuum step lies 0.26 ± 0.05 V from that of the stack with no layer, for an unknown cause. So the zero of these shifts is unsure by about that much, and those from the blank were mostly more negative than the measured ones. This layer's mean shift is negative from the blank and positive from the stack with no layer, so the calculation doesn't show which way it moves a threshold.", "threshold_shift_of_all_cells_V": {"mean": -0.226, "standard_error": 0.082, "cells": 126, "mean_from_the_stack_with_no_layer": 0.037}, "r2SCAN": {"vacuum_step_hafnia_less_silica_eV": -0.264, "slab_gap_eV": 3.344, "highest_filled_state_shares": {"O": 0.95, "Si": 0.0, "Hf": 0.04, "W": 0.0, "Ho": 0.0}, "lowest_empty_state_shares": {"O": 0.36, "Si": 0.0, "Hf": 0.04, "W": 0.57, "Ho": 0.03}, "threshold_shift_V": -0.51, "largest_force_left_eV_per_angstrom": 0.097, "dopants": {"Ho": {"effective_coordination_number": 5.75, "oxygen_bond_angstrom": 2.253, "share_of_its_oxygens_on_Si": 0.0, "share_of_its_oxygens_on_Hf": 0.6}, "W": {"effective_coordination_number": 4.26, "oxygen_bond_angstrom": 1.824, "share_of_its_oxygens_on_Si": 0.0, "share_of_its_oxygens_on_Hf": 0.44}}, "Si_O_Si_bridges": 48, "oxygens_on_one_Si": 0, "O_O_bonds": 0}, "structure_from_the_learned_potentials": {"cell_angstrom": [10.5, 10.5, 30.0], "elements": "O O O O O O Si O O O O Si O Si O O O O O O Si Si O O O Si O O Si Si O O Si O O O Si Si O O O Si O Si O Si O O O O O Si Si Si O O Si Si O Si O Si O Si O O O Si O O O Si O O O Hf O O O Hf Hf Hf O O O Hf Hf O O O O O O O O O O O Hf O O Hf O Hf O Hf O O Hf Hf O O Hf O O Hf Hf Hf O O O O O Hf Hf Hf O O O O O O Hf O O O Hf Hf O O Hf Hf O O O W O O O O O O O Ho O O Ho W O O O W O O O Ho Ho W O O", "tags": "10001101011011010100010001101011110100110100101110011000110110110010001012112222121121221212222111111221211221212112211222212111121221121112221211111111111111111111111111", "positions_angstrom": [[0.095, 5.509, 12.489], [0.661, 9.747, 8.16], [6.392, 0.08, 5.895], [7.056, 6.276, 7.785], [9.233, 1.083, 11.784], [6.583, 4.403, 9.626], [3.548, 4.322, 8.406], [1.209, 0.233, 12.495], [1.014, 5.761, 5.537], [1.891, 9.148, 10.545], [6.084, 7.984, 12.665], [2.032, 4.522, 5.836], [3.983, 6.826, 11.666], [6.557, 9.364, 9.929], [0.21, 8.219, 6.042], [8.621, 2.089, 9.443], [8.786, 9.761, 6.884], [3.644, 5.376, 9.606], [6.623, 9.384, 8.309], [3.448, 2.837, 9.054], [7.683, 5.137, 8.715], [4.663, 8.266, 11.882], [4.848, 4.446, 7.437], [6.923, 8.059, 5.959], [3.56, 4.6, 5.184], [10.328, 6.034, 9.49], [5.001, 4.311, 11.679], [0.083, 6.417, 7.948], [1.57, 10.246, 9.4], [8.781, 2.547, 7.909], [7.443, 8.109, 10.492], [2.494, 4.654, 11.89], [1.886, 9.281, 12.158], [3.488, 9.162, 12.693], [0.452, 0.403, 5.781], [0.613, 2.867, 11.982], [10.4, 6.648, 6.338], [6.131, 1.59, 6.462], [0.631, 4.717, 10.031], [8.861, 7.521, 12.596], [1.228, 3.154, 5.387], [0.936, 4.409, 11.621], [7.602, 1.926, 7.021], [0.953, 1.858, 6.348], [0.102, 7.236, 10.538], [5.069, 4.354, 5.83], [8.757, 5.757, 9.727], [5.053, 9.067, 10.518], [7.256, 2.855, 11.589], [2.431, 1.623, 6.957], [10.278, 2.245, 7.402], [0.345, 1.317, 11.614], [7.993, 1.585, 10.841], [3.51, 1.493, 8.15], [5.62, 2.829, 5.51], [5.017, 1.381, 7.616], [7.401, 7.29, 11.919], [6.553, 4.298, 11.248], [8.871, 6.285, 5.852], [3.792, 5.286, 11.219], [0.79, 1.002, 10.081], [7.275, 6.494, 6.193], [7.168, 5.672, 11.876], [10.37, 7.091, 12.153], [2.263, 4.556, 7.448], [8.531, 4.134, 7.777], [7.029, 0.308, 10.552], [10.399, 9.663, 6.714], [6.222, 5.468, 5.438], [3.064, 0.186, 8.959], [0.989, 8.091, 12.8], [7.186, 9.444, 6.774], [5.777, 6.553, 19.243], [4.042, 10.189, 24.804], [2.277, 1.279, 19.29], [9.32, 7.961, 20.679], [9.278, 2.542, 22.802], [7.538, 7.749, 24.758], [7.544, 10.192, 24.807], [5.79, 3.79, 24.386], [5.791, 2.724, 20.679], [7.541, 1.132, 23.281], [5.734, 1.382, 15.171], [7.553, 3.931, 20.817], [4.04, 2.496, 24.753], [2.59, 7.591, 17.378], [4.044, 6.376, 23.28], [9.291, 0.012, 22.993], [4.07, 6.607, 21.167], [4.039, 4.939, 24.812], [0.486, 1.372, 21.146], [2.284, 2.536, 22.801], [0.545, 4.936, 24.816], [9.286, 7.79, 22.801], [5.793, 0.013, 22.989], [9.117, 6.596, 19.203], [9.332, 9.37, 19.206], [7.157, 7.248, 17.073], [2.282, 2.792, 20.642], [7.506, 6.601, 21.15], [1.725, 8.811, 15.897], [5.794, 9.041, 24.379], [5.787, 2.54, 22.798], [4.086, 5.306, 19.456], [7.54, 4.941, 24.816], [9.272, 2.744, 20.661], [5.748, 4.021, 18.915], [0.535, 2.494, 24.757], [9.288, 3.791, 24.391], [5.774, 7.969, 20.696], [5.793, 5.26, 22.996], [4.087, 1.376, 21.082], [7.541, 6.379, 23.286], [4.061, 9.16, 20.78], [4.427, 8.31, 16.7], [2.295, 9.038, 24.379], [0.545, 6.373, 23.284], [7.64, 0.045, 19.434], [2.338, 9.19, 18.816], [2.3, 7.785, 22.794], [7.534, 2.498, 24.759], [4.048, 7.747, 24.752], [9.293, 5.264, 23.004], [2.306, 8.038, 20.738], [4.041, 1.127, 23.279], [0.501, 0.12, 19.464], [0.546, 6.677, 21.105], [7.486, 9.127, 20.877], [9.289, 1.376, 19.186], [0.55, 7.744, 24.751], [7.537, 1.375, 21.122], [2.293, 5.258, 22.994], [9.292, 9.043, 24.384], [2.474, 6.721, 19.248], [7.481, 10.175, 17.344], [0.543, 10.185, 24.81], [7.483, 5.4, 19.427], [3.983, 0.125, 19.303], [4.096, 3.892, 20.939], [2.289, 0.01, 22.99], [0.54, 1.126, 23.284], [2.291, 3.79, 24.386], [5.821, 9.205, 18.904], [5.794, 7.789, 22.794], [1.193, 6.184, 17.1], [6.247, 8.694, 17.006], [9.805, 1.89, 15.657], [9.004, 4.032, 18.633], [4.259, 0.444, 17.302], [2.086, 0.804, 14.977], [2.458, 4.12, 19.053], [0.458, 3.83, 20.698], [3.671, 5.74, 17.247], [0.484, 5.381, 19.132], [8.962, 4.59, 15.747], [6.336, 9.308, 15.282], [5.422, 2.371, 17.151], [9.313, 3.283, 16.765], [0.685, 3.633, 17.175], [2.122, 4.794, 14.908], [5.83, 1.327, 19.174], [0.755, 10.348, 15.696], [0.64, 9.182, 20.894], [0.486, 0.234, 17.391], [3.486, 3.162, 16.591], [4.19, 10.407, 15.252], [7.824, 0.663, 15.42], [2.299, 4.508, 16.574], [9.747, 9.936, 14.828], [7.631, 2.448, 16.883]]}, "structure_after_r2SCAN": {"cell_angstrom": [10.5, 10.5, 30.0], "elements": "O O O O O O Si O O O O Si O Si O O O O O O Si Si O O O Si O O Si Si O O Si O O O Si Si O O O Si O Si O Si O O O O O Si Si Si O O Si Si O Si O Si O Si O O O Si O O O Si O O O Hf O O O Hf Hf Hf O O O Hf Hf O O O O O O O O O O O Hf O O Hf O Hf O Hf O O Hf Hf O O Hf O O Hf Hf Hf O O O O O Hf Hf Hf O O O O O O Hf O O O Hf Hf O O Hf Hf O O O W O O O O O O O Ho O O Ho W O O O W O O O Ho Ho W O O", "tags": "10001101011011010100010001101011110100110100101110011000110110110010001012112222121121221212222111111221211221212112211222212111121221121112221211111111111111111111111111", "positions_angstrom": [[0.085, 5.514, 12.488], [0.661, 9.747, 8.16], [6.392, 0.08, 5.895], [7.056, 6.276, 7.785], [9.232, 1.083, 11.762], [6.576, 4.41, 9.62], [3.548, 4.322, 8.406], [1.197, 0.236, 12.492], [1.014, 5.761, 5.537], [1.868, 9.145, 10.542], [6.073, 7.99, 12.662], [2.032, 4.522, 5.836], [3.982, 6.833, 11.65], [6.551, 9.364, 9.932], [0.21, 8.219, 6.042], [8.618, 2.09, 9.438], [8.786, 9.761, 6.884], [3.638, 5.379, 9.601], [6.623, 9.384, 8.309], [3.448, 2.837, 9.054], [7.683, 5.137, 8.715], [4.65, 8.274, 11.884], [4.848, 4.446, 7.437], [6.923, 8.059, 5.959], [3.56, 4.6, 5.184], [10.323, 6.039, 9.494], [4.989, 4.309, 11.664], [0.083, 6.417, 7.948], [1.568, 10.25, 9.403], [8.781, 2.547, 7.909], [7.438, 8.112, 10.492], [2.485, 4.666, 11.89], [1.876, 9.285, 12.157], [3.47, 9.166, 12.669], [0.452, 0.403, 5.781], [0.599, 2.873, 11.974], [10.4, 6.648, 6.338], [6.131, 1.59, 6.462], [0.626, 4.723, 10.031], [8.848, 7.524, 12.594], [1.228, 3.154, 5.387], [0.927, 4.416, 11.624], [7.602, 1.926, 7.021], [0.953, 1.858, 6.348], [0.088, 7.242, 10.541], [5.069, 4.354, 5.83], [8.754, 5.759, 9.724], [5.049, 9.073, 10.517], [7.251, 2.858, 11.576], [2.431, 1.623, 6.957], [10.278, 2.245, 7.402], [0.344, 1.322, 11.609], [7.989, 1.586, 10.835], [3.51, 1.493, 8.15], [5.62, 2.829, 5.51], [5.017, 1.381, 7.616], [7.388, 7.296, 11.923], [6.543, 4.302, 11.244], [8.871, 6.285, 5.852], [3.783, 5.293, 11.218], [0.798, 1.014, 10.076], [7.275, 6.494, 6.193], [7.154, 5.678, 11.867], [10.359, 7.096, 12.16], [2.263, 4.556, 7.448], [8.531, 4.134, 7.777], [7.023, 0.311, 10.545], [10.399, 9.663, 6.714], [6.222, 5.468, 5.438], [3.064, 0.186, 8.959], [0.978, 8.097, 12.801], [7.186, 9.444, 6.774], [5.836, 6.591, 19.317], [4.088, 10.203, 24.881], [2.328, 1.341, 19.375], [9.363, 8.0, 20.753], [9.324, 2.556, 22.88], [7.584, 7.763, 24.836], [7.59, 10.205, 24.884], [5.835, 3.804, 24.464], [5.837, 2.762, 20.77], [7.587, 1.145, 23.359], [5.768, 1.569, 15.281], [7.601, 3.958, 20.902], [4.085, 2.51, 24.831], [2.59, 7.67, 17.46], [4.09, 6.39, 23.358], [9.337, 0.026, 23.07], [4.112, 6.635, 21.238], [4.085, 4.953, 24.889], [0.53, 1.406, 21.219], [2.33, 2.55, 22.878], [0.59, 4.95, 24.894], [9.332, 7.804, 22.878], [5.839, 0.027, 23.066], [9.156, 6.641, 19.277], [9.382, 9.415, 19.278], [7.101, 7.368, 17.044], [2.319, 2.844, 20.724], [7.553, 6.629, 21.231], [1.605, 8.853, 16.024], [5.84, 9.055, 24.456], [5.833, 2.553, 22.876], [4.123, 5.356, 19.533], [7.585, 4.954, 24.893], [9.323, 2.776, 20.753], [5.787, 4.065, 18.999], [0.58, 2.508, 24.834], [9.334, 3.804, 24.468], [5.809, 7.999, 20.772], [5.839, 5.274, 23.074], [4.141, 1.404, 21.16], [7.587, 6.393, 23.364], [4.098, 9.195, 20.856], [4.376, 8.442, 16.716], [2.341, 9.052, 24.456], [0.591, 6.387, 23.361], [7.691, 0.094, 19.506], [2.345, 9.264, 18.899], [2.346, 7.799, 22.872], [7.58, 2.511, 24.836], [4.094, 7.76, 24.829], [9.338, 5.278, 23.081], [2.332, 8.081, 20.828], [4.087, 1.141, 23.356], [0.549, 0.162, 19.538], [0.59, 6.705, 21.165], [7.511, 9.156, 20.923], [9.325, 1.424, 19.26], [0.596, 7.758, 24.828], [7.584, 1.4, 21.198], [2.339, 5.272, 23.071], [9.338, 9.056, 24.461], [2.513, 6.788, 19.322], [7.473, 10.259, 17.424], [0.588, 10.199, 24.887], [7.534, 5.435, 19.528], [4.025, 0.179, 19.402], [4.138, 3.93, 21.01], [2.335, 0.024, 23.068], [0.586, 1.14, 23.361], [2.336, 3.803, 24.464], [5.81, 9.239, 18.955], [5.84, 7.802, 22.872], [1.225, 6.239, 17.187], [6.193, 8.81, 17.052], [9.813, 2.001, 15.698], [9.074, 4.088, 18.719], [4.317, 0.553, 17.384], [2.094, 0.816, 15.009], [2.488, 4.186, 19.135], [0.5, 3.873, 20.769], [3.7, 5.835, 17.313], [0.53, 5.424, 19.213], [8.966, 4.695, 15.863], [6.301, 9.488, 15.341], [5.477, 2.466, 17.281], [9.353, 3.367, 16.844], [0.728, 3.713, 17.231], [2.205, 4.866, 14.969], [5.874, 1.374, 19.26], [0.739, 10.428, 15.777], [0.673, 9.223, 20.979], [0.508, 0.385, 17.463], [3.546, 3.256, 16.694], [4.236, 10.625, 15.342], [7.825, 0.778, 15.553], [2.346, 4.588, 16.642], [9.717, 10.059, 14.914], [7.676, 2.529, 17.004]]}, "notes_on_the_results": {"known_limit": "Where our DFT code holds a lanthanide's 4f shell in the core, it uses pslibrary's PAW files with an added f projector. That projector was set by agreement with VASP, so a repeat in VASP isn't wholly independent. "}, "run_times": ["melt and quench of 2 cells with the learned potential PET-MAD, 64 runs (170 atoms): 2,266 to 6,085 s each on 4 vCPUs (AMD EPYC, Intel Xeon).", "r²SCAN relaxation in our DFT code, 127 runs (170 atoms): 151 to 2,371 s each on 16 vCPUs (AMD EPYC, Intel Xeon).", "HSE06 single point in our DFT code, 4 runs (170 atoms): 523 to 592 s each on 16 vCPUs (AMD EPYC)."]}